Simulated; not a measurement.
{"formula": "Bi2ScGaO6", "space_group": "P2_1/c", "property": "spin–orbit splittings at the band edges", "method": {"name": "r²SCAN with spin–orbit coupling", "program": "dft", "known_error": "In our tests on 11 semiconductors with no atom heavier than tellurium, r²SCAN's split-off energies were typically 5% under the measured ones (in Carrier and Wei, arXiv:cond-mat/0403409), while its gaps are usually too narrow, and its spin splittings have had only one test against measurement (Sakano et al., arXiv:1205.3005)."}, "notes": ["The bands, and so the gap, were made self-consistent with spin–orbit coupling, with no atom moved.", "The crystal has an inversion, which with time reversal keeps every level twofold, so no band's spins are split.", "Coordinates of k are in the reciprocal axes of the conventional cell.", "The remaining notes are on the crystal's structure and ground state.", "With spin–orbit coupling a gap in r²SCAN is usually too narrow, so it needn't be nearer the real one than the gap without."], "values": {"r²SCAN_gap_without_the_coupling_eV": 3.23, "r²SCAN_gap_with_the_coupling_eV": 2.65, "valence_top_at": "near k = (0, 0.38, 0)", "conduction_bottom_at": "zone-boundary point k = (0.5, 0, 0)", "valence_spin_splitting_meV": 0, "valence_spin_splitting_coefficient_α_eV_Å": 0, "conduction_spin_splitting_meV": 0, "conduction_spin_splitting_coefficient_α_eV_Å": 0}, "structure": {"cell": {"a": 5.471, "b": 5.72, "c": 9.592, "beta": 124.7}, "sites": [["Bi", "4e", 0.2405, 0.0448, 0.749], ["Sc", "2a", 0, 0, 0], ["Ga", "2d", 0.5, 0, 0.5], ["O", "4e", 0.1511, 0.1905, 0.4528], ["O", "4e", 0.2667, 0.7036, 0.4514], ["O", "4e", 0.3575, 0.0289, 0.2571]], "relaxed_in": "r²SCAN", "starting_structure": "a calculated one from the Alexandria database"}, "ground_state": {"method": "r²SCAN", "program": "dft", "energy_above_hull_meV_per_atom": 57, "magnetic_order": "none"}, "notes_on_the_results": {"notes": ["Without the coupling, neither edge is a threefold level that lies clear of the other bands, so no split-off energy is given.", "The remaining notes are on the crystal's structure and ground state.", "Without spin–orbit coupling, a wide gap in r²SCAN of an oxide of Bi is typically within about 10% of the measured edge of absorption."]}, "run_times": {"this_property": ["r²SCAN+SOC single point with band energies (20 atoms, 36 k-points, with a search for the band edges over many further k-points): 18 s on 16 vCPUs (AMD EPYC)."]}}